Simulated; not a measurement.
{"formula": "Sm4GaSbS9", "space_group": "Aea2", "property": "relaxed structure and ground state", "method": {"name": "r²SCAN+D4", "program": "our DFT code", "in_general": "The crystal is relaxed with density functional theory in our DFT code, a plane-wave PAW code, using r²SCAN+D4, with spin. That is r²SCAN, a meta-GGA functional, with the D4 correction for dispersion forces. DFT starts from a learned potential's guess (PET-MAD or PET-OMat) where that lies near the starting structure, and from the starting structure too where the guess goes far. A few collinear magnetic orders are tried wherever a moment survives, and the relaxation keeps the starting symmetry unless such an order lowers it. All this is at 0 K, for perfectly ordered crystals, without zero-point energy, spin–orbit coupling or a Hubbard U. D4 adds an attraction between pairs of atoms, whose strength goes by their elements, their numbers of neighbours and their estimated charges, and a term for triples. For many elements the pairs' strength can change abruptly with the number of neighbours, which put steps of up to 40 meV per atom in the energies of their measured crystals as we scaled the cells. Such steps turned up with Be, Na, Mg, K, Ca, Cr, Mn, Fe, Co, Ni, Rb, Sr, Tc, Ru, Pd, In, Sn, Cs, Ba, Eu, Re, Os, Tl and Pb, though seldom with some of them. Smaller ones, of up to about 7 meV per atom, also turned up with some of the other elements, most often Mo and W.", "caveats": ["Sm's empty 4f level may really lie below the conduction band, and narrow the gap.", "Holding 4f in the core leaves false steps in formation energy. Beyond La's own error against measurement, our sesquioxides in plain r²SCAN are bound too weakly by 0.4 eV for each Pr, 0.25 for Nd and 0.1 for Sm, and too strongly by up to 0.1 for Tb to Er and 0.2 for Tm.", "The steps are smaller in alloys. The energy above competing phases mostly cancels these steps. A frozen 4f shell overstates the lanthanides' contraction. In our r²SCAN tests against measured cells, insulators' volumes were typically 2% too large with Pr or Nd and 1 to 2% too small with Dy to Tm, against 0.5% too large with Y, La or Lu.", "Our PAW files hold the 4f electrons of Sm in the core, as those of a trivalent ion, so its 4f moments and levels are left out unless a method treats that shell by name."]}, "notes": ["Sm is calculated as trivalent, with its 4f electrons held in the core, so their moment and levels are left out. Its PAW file is pslibrary's, regenerated by Quantum ESPRESSO 7.5's atomic code with an added f projector that was set by agreement with VASP.", "Holding 4f in the core leaves false steps in formation energy. Beyond La's own error against measurement, our sesquioxides in plain r²SCAN are bound too weakly by 0.4 eV for each Pr, 0.25 for Nd and 0.1 for Sm, and too strongly by up to 0.1 for Tb to Er and 0.2 for Tm. Gd's and Lu's, with 4f in the valence, are 0.15 and 0.2 too weak on that scale. The steps are smaller in alloys. The energy above competing phases mostly cancels these steps. A frozen 4f shell overstates the lanthanides' contraction. In our r²SCAN tests against measured cells, insulators' volumes were typically 2% too large with Pr or Nd and 1 to 2% too small with Dy to Tm, against 0.5% too large with Y, La or Lu. Sm's empty 4f level may really lie below the conduction band, and narrow the gap."], "values": {"volume_Å3_per_atom": 22.73, "density_g_per_cm3": 5.27, "band_gap_eV": 2.56, "least_direct_gap_eV": 2.6, "magnetic_order_without_4f_moments": "none"}, "structure": {"cell": {"a": 13.651, "b": 14.023, "c": 14.25}, "sites": [["Sm", "8b", 0.1006, 0.1728, 0], ["Sm", "8b", 0.1039, 0.1104, 0.4489], ["Sm", "8b", 0.1826, 0.1665, 0.7175], ["Sm", "8b", 0.1855, 0.3911, 0.4901], ["Ga", "8b", 0.092, 0.3957, 0.2268], ["Sb", "8b", 0.1136, 0.4216, 0.7619], ["S", "4a", 0, 0, 0.0069], ["S", "4a", 0, 0, 0.6367], ["S", "8b", 0.007, 0.1928, 0.8208], ["S", "8b", 0.0683, 0.2529, 0.5753], ["S", "8b", 0.0803, 0.0931, 0.2513], ["S", "8b", 0.1003, 0.4091, 0.9334], ["S", "8b", 0.1889, 0.3032, 0.1323], ["S", "8b", 0.1986, 0.4871, 0.3133], ["S", "8b", 0.2451, 0.2336, 0.3845], ["S", "8b", 0.2479, 0.0578, 0.0701]], "relaxed_in": "r²SCAN+D4", "starting_structure": "a measured one from the Crystallography Open Database", "before_relaxation": {"space_group": "Aea2", "cell": {"a": 13.64, "b": 13.983, "c": 14.166}, "sites": [["Sm", "8b", 0.101, 0.1722, 0], ["Sm", "8b", 0.1038, 0.1119, 0.4441], ["Sm", "8b", 0.1811, 0.1655, 0.7157], ["Sm", "8b", 0.1855, 0.391, 0.4881], ["Ga", "8b", 0.0925, 0.395, 0.2263], ["Sb", "8b", 0.1131, 0.421, 0.7585], ["S", "4a", 0, 0, 0.0058], ["S", "4a", 0, 0, 0.6374], ["S", "8b", 0.0054, 0.195, 0.8206], ["S", "8b", 0.068, 0.2527, 0.5737], ["S", "8b", 0.0819, 0.0933, 0.2454], ["S", "8b", 0.0998, 0.4109, 0.9306], ["S", "8b", 0.1901, 0.3033, 0.1315], ["S", "8b", 0.1982, 0.4878, 0.3125], ["S", "8b", 0.2464, 0.2344, 0.3826], ["S", "8b", 0.2498, 0.0571, 0.0682]]}}, "measured": ["Measured at an unlisted temperature: a = 13.640 Å, b = 13.983 Å and c = 14.166 Å (Chen et al., Journal of the American Chemical Society, 2011; COD 4105840). The relaxed volume is 1.0% larger. In the measured cell, the relaxed fractional coordinates put every atom within 0.07 Å of its measured place."], "notes_on_the_results": {"notes": ["Relaxed Sm₄GaSbS₉: space group Aea2, 60 atoms in the primitive cell, 22.73 Å³ per atom, 5.27 g/cm³", "Neighbours: Sm1 has 7 S (6 at 2.75 to 2.89 and 1 at 3.45 Å) [1 more S at 3.76 Å]. Sm2 has 9 S (6 at 2.73 to 2.84 and 3 at 3.40 to 3.74 Å). Sm3 has 8 S (6 at 2.74 to 2.87 and 2 at 3.43 to 3.60 Å). Sm4 has 8 S (7 at 2.74 to 3.04 and 1 at 3.76 Å). Ga has 4 S at 2.27 to 2.32 Å [GaS₄ tetrahedron, angles 105 to 112°]. Sb has 4 S at 2.45 to 2.82 Å [SbS₄, all to one side, with angles of 80 to 161°]. S1 has 4 Sm (2 at 2.79 and 2 at 2.97 Å). S2 has 2 Ga at 2.32 Å (113° apart) and 4 Sm (2 at 3.40 and 2 at 3.60 Å). S3 has 1 Ga at 2.27 Å and 4 Sm (2 at 2.84 to 2.87 and 2 at 3.64 to 3.76 Å). S4, S9 and S10 have 4 Sm at 2.73 to 2.83 Å. S5 has 2 Sb at 2.45 and 2.66 Å and 2 Sm at 2.84 and 3.43 Å. S6 has 1 Sb at 2.46 Å and 4 Sm (3 at 2.81 to 3.04 and 1 at 3.45 Å). S7 has 1 Ga at 2.29 Å and 3 Sm (1 at 2.87, 1 at 2.89 and 1 at 2.93 Å). S8 has 1 Ga at 2.30 Å, 1 Sb at 2.82 Å and 2 Sm at 2.86 and 2.87 Å. The shortest Sm–Sb distance is 3.75 Å, Sb–Sb 3.80 Å, Sm–Ga 3.85 Å and Ga–Ga 3.85 Å.", "Formation energy: −1.838 eV per atom, from rhombohedral Sm (space group R-3m), α-Ga (space group Cmce), rhombohedral Sb (space group R-3m) and orthorhombic S₈ (space group Fddd).", "Magnetism: no moments survive from a start with parallel spins. Sm's 4f moment is left out, since its 4f electrons are held in the core.", "Band gap (r²SCAN+D4): 2.56 eV, indirect, from a point near k = (0.35, 0.03, 0) to the zone-boundary point k = (0, 0, 1). The least direct gap is 2.60 eV, at a point near k = (0.26, 0.04, 0.01). Here k is in the reciprocal axes of the conventional cell."]}, "run_times": {"this_calculation": ["The learned potential PET-OMat, first guess at the structure, which DFT may not use (60 atoms): 10 s on 4 vCPUs (AMD EPYC).", "Our DFT code, r²SCAN+D4 single point, 2 runs (60 atoms): 36 s (32 k-points) and 82 s (8 k-points, spin-polarised) on 16 vCPUs.", "Our DFT code, r²SCAN+D4 relaxation (60 atoms, 8 k-points, 6 steps): 83 s on 16 vCPUs (Intel Xeon).", "Our DFT code, r²SCAN+D4 single point with band energies, 4 runs (60 atoms, 8 k-points): from 72 s (bands at 27 k-points) to 3.8 min (bands at 26 k-points) on 16 vCPUs, summing to 8.0 min.", "Together these used 3.0 vCPU-hours."]}}